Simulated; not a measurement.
{"formula": "CaSe", "space_group": "Fm-3m", "property": "point defect", "of": {"defect": "Y on Ca's site"}, "method": {"name": "HSE06 supercell at one k-point, with the atoms held where r²SCAN+rVV10 left them after a search in PBEsol, and corrected for its size", "program": "VASP 6.6.1, with our DFT code for the band gap and the permittivities, and pydefect 0.10.1 for the correction"}, "notes": ["Charges from +1 to −3 were calculated, in a supercell of 54 atoms whose images lie 12.5 Å apart. There, at one mean-value k-point, away from Γ, VASP relaxed 16 defect structures with PBEsol, and then, with r²SCAN+rVV10, the best at each charge that the defect held. A relaxation stops, often at its first step in the second functional, once it is predicted to gain under 4 meV more in the first or 8 meV in the second, and that gain is counted. One that runs out of steps may have up to 50 meV left. The size correction (after Kumagai and Oba) uses a static permittivity of 10.8.", "Only the nearest neighbours are listed, so longer bonds may be left out.", "The remaining notes are on the crystal's structure and ground state.", "The gap in r²SCAN+rVV10 is typically 20 to 30% too narrow, by our tests."], "caution": "Some of these results are doubtful; see the notes after them.", "values": {"host_band_gap_eV": 2.97, "stable_charges": [1, 0], "transition_levels": [{"charges": "+1/0", "above_valence_band_eV": 2.92, "below_conduction_band_eV": 0.05, "kind": "shallow donor"}]}, "structure": {"cell": {"a": 5.908}, "sites": [["Ca", "4a", 0, 0, 0], ["Se", "4b", 0.5, 0.5, 0.5]], "relaxed_in": "r²SCAN+rVV10", "starting_structure": "a measured one from the Crystallography Open Database"}, "ground_state": {"method": "r²SCAN+rVV10", "program": "our DFT code", "energy_above_hull_meV_per_atom": 0, "magnetic_order": "none"}, "notes_on_the_results": {"notes": ["VASP then ran HSE06 on two of the defect's structures and on the perfect cell, with the atoms held. Those are the states that were stable in r²SCAN or might become so, and the hybrid hasn't tested any other charge. The valence-band top is the perfect cell's highest level, moved by r²SCAN's step from its k-point to the true top, and the gap of 3.0 eV is HSE06's by our DFT code.", "As the Fermi level rises through the gap, the defect's charge goes from +1 to 0. (+1/0) is shallow: no deeper state of its electron was found, and a hydrogen-like model with a calculated band mass of 0.39 free-electron masses binds it by roughly 0.046 eV. No negative state was found to be stable in the gap.", "Counting from the valence-band top, the study from r²SCAN+rVV10's energies, in the same gap, has (+1/0) shallow, about 0.046 eV from the conduction-band bottom by a hydrogen-like model.", "At a charge of +1, it has 6 Se at 2.88 Å, where Ca had 6 Se at 2.95 Å.", "At a charge of −1 the extra electrons spread widely from each of the search's usual starting structures that settled in PBEsol, whose conduction band lies too low. So three distorted starting structures were relaxed again at a k-point where that band lies 0.27 eV higher. None gave a settled structure with those electrons localised in the gap. A DX centre isn't ruled out.", "A shallow level's depth isn't the hybrid's own, since the model takes its mass and permittivity from the study in r²SCAN. HSE06 often makes so wide a gap too narrow, by a few tenths of an eV or, in the widest, by over 2 eV, so levels may lie further from one edge or both than is given, and one just inside the true gap may be missed."], "on_the_method": {"known_error": "Twenty donors' levels were 0.13 eV from measured ones on average, but the eight deeper than 0.1 eV were 0.3 off and the worst 1.2."}}, "run_times": {"this_property": ["Our DFT code, r²SCAN single point, 2 runs (2 atoms): 4 s (6×6×6 k-mesh) and 4 s (9×9×9 k-mesh) on 4 vCPUs (AMD EPYC).", "Our DFT code, r²SCAN single point with band energies, 2 runs (2 atoms, 6×6×6 k-mesh): 4 s (bands at 46 k-points) and 4 s (bands at 6 k-points) on 4 vCPUs (AMD EPYC).", "Our DFT code, HSE06 single point (2 atoms, 6×6×6 k-mesh): 4 s on 16 vCPUs (AMD EPYC).", "Our DFT code, r²SCAN single point with band energies (2 atoms, 7×7×7 k-mesh, bands at 4 k-points): 4 s on 4 vCPUs (AMD EPYC).", "Our DFT code, r²SCAN DFPT Γ-point phonons, permittivity and Born charges with their ground state (2 atoms, 6×6×6 k-mesh, further k-points of its own for the field's response): 11 s on 4 vCPUs (AMD EPYC).", "pydefect, finite-size charge corrections, 18 runs: 2 to 4 s each on 4 vCPUs, summing to 44 s.", "Its runs, timed or not, include those on the perfect crystal, and the semilocal search for the defect's structures."]}}